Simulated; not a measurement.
{"formula": "Y6Pt2C", "space_group": "P2_1/c", "property": "orbital make-up of the electronic states", "method": {"name": "r²SCAN, with Löwdin's projections of the states", "program": "our DFT code", "known_error": "In our tests on 61 crystals, our DFT code and VASP agreed within 0.05 eV on a centre and 1 point on a share nine times in ten, but another choice of orbitals often changes a share by 10 to 60% of itself, and typically moves a centre by 0.1 eV, or by 0.3 for an early metal's d and 0.7 for a metal's p."}, "notes": ["Our DFT code projects the states on free atoms' orbitals, made orthogonal by Löwdin's method, and our own script averages over energy, so counts and shares are approximate.", "A shell's centre is the mean energy of the middle 80% of its filled states, over all its element's atoms, and its marks are the means around their 10% and 90% points. Its count includes its share of the bonds, so a formally empty shell has one too.", "Energies are from the Fermi level, and states are counted down to −12 eV, or −17 for Y 4d and C 2p. A shell may have gaps between its marks, so its centre is a mean and needn't be a level. Weight in a distant band can pull a mark far out, and the centre too.", "Densities of states are of both spins, and are converged to about 5%, except beside narrow peaks and in dips. Those at the Fermi level are averaged over about 0.1 eV, so beside a steep edge they take in its tail.", "The rest of the states lies in shells that aren't named, such as most elements' outer s, or in no orbital, as between the atoms. Most metals' empty p shells aren't projected on, so their neighbours' counts and shares take in part of that weight.", "The d shell of Y is wide enough to take in part of the neighbours' states, so its weight in the filled states and at the Fermi level can be too high.", "These states are calculated without spin–orbit coupling, which would split Pt 5d."], "values": {"filled_shells": {"Y 4d": {"electrons_per_atom": 1.9, "centre_eV": -1.93, "lower_mark_eV": -4.6, "upper_mark_eV": -0.2}, "Pt 5d": {"electrons_per_atom": 9.0, "centre_eV": -3.61, "lower_mark_eV": -3.9, "upper_mark_eV": -3.1}, "C 2p": {"electrons_per_atom": 3.4, "centre_eV": -2.17, "lower_mark_eV": -3.2, "upper_mark_eV": -0.8}}, "states_at_the_fermi_level_per_eV_per_atom": 0.92, "mean_states_per_eV_per_atom_in_ranges_from_the_fermi_level": {"−1.5 to 0 eV": 0.66, "−0.3 to 0 eV": 0.83, "0 to 0.3 eV": 0.97, "0 to 1.5 eV": 0.84}, "shares_at_the_fermi_level_percent": {"Y 4d": 77, "Pt 5d": 4, "C 2p": 2, "the rest": 17}, "states_at_the_fermi_level_per_eV_per_atom_of_its_element": {"Y 4d": 1.06, "Pt 5d": 0.15, "C 2p": 0.18}}, "structure": {"cell": {"a": 6.586, "b": 7.053, "c": 11.5, "beta": 123.4}, "sites": [["Y", "4e", 0.125, 0.0378, 0.2413], ["Y", "4e", 0.2407, 0.7013, 0.0611], ["Y", "4e", 0.3606, 0.1814, 0.0567], ["Pt", "4e", 0.2919, 0.0881, 0.7566], ["C", "2a", 0, 0, 0]], "relaxed_in": "r²SCAN", "starting_structure": "a calculated one from the Alexandria database"}, "ground_state": {"method": "r²SCAN", "program": "our DFT code", "energy_above_hull_meV_per_atom": 13, "magnetic_order": "none"}, "notes_on_the_results": {"notes": ["Within 1.5 eV of the Fermi level the density of states, per eV and atom and averaged over about 0.1 eV, is highest (1.33) at +1.45 eV. Within 1.5 eV of the Fermi level it is lowest (0.21) at the lower end of that range."]}, "run_times": {"this_property": ["Our DFT code, r²SCAN single point with density of states (18 atoms, 120 k-points, 700-point k-mesh for the density of states): 86 s on 16 vCPUs (AMD EPYC)."]}}